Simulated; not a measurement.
{"formula": "Cs2AgBiBr6", "space_group": "Fm-3m", "property": "refractive index and optical absorption", "method": {"name": "r²SCAN+rVV10 by independent particles, moved to HSE06's gap, without excitons, local fields, phonons or spin–orbit coupling", "program": "dft", "known_error": "In our tests on 54 crystals with direct gaps over 1.2 eV, it missed the refractive index measured below the gap by 3% on average, while Abbe numbers were about a quarter too high, and absorption near the edge was often only half the measured."}, "notes": ["The onsets share the error of HSE06's gap. In our tests on 56 compounds of Tl, Pb or Bi, HSE06 without spin–orbit coupling missed the measured gap by 0.5 eV on average, and was usually too wide.", "Coordinates of k are in the reciprocal axes of the conventional cell.", "The remaining notes are on the crystal's structure and ground state.", "r²SCAN+rVV10 puts Cu's and Ag's filled d levels too high, so such a compound's gap is typically 1 to 2 eV too narrow, and can close.", "With spin–orbit coupling a gap in r²SCAN+rVV10 is usually too narrow, so it needn't be nearer the real one than the gap without."], "caution": "Some of these results are doubtful; see the notes after them.", "values": {"refractive_index_at_long_wavelengths": 2.15, "electronic_permittivity": 4.63, "refractive_index_at_589_nm": 2.33, "abbe_number": null, "onset_of_direct_absorption_at_1_per_μm_eV": 3.2, "onset_above_band_gap_eV": 1.13, "onset_of_direct_absorption_at_10_per_μm_eV": 3.2, "direct_absorption_at_589_nm_per_μm": 0, "efficiency_of_an_ideal_solar_cell_0.5_μm_thick_by_direct_absorption_percent": 1.7}, "structure": {"cell": {"a": 11.236}, "sites": [["Cs", "8c", 0.25, 0.25, 0.25], ["Ag", "4a", 0, 0, 0], ["Bi", "4b", 0.5, 0.5, 0.5], ["Br", "24e", 0.2472, 0, 0]], "relaxed_in": "r²SCAN+rVV10", "starting_structure": "a calculated one from the Materials Project"}, "measured": ["The measured optical gap is 1.87 eV, an indirect gap, at room temperature, from the optical absorption onset, taken here to be of the form with space group Fm-3m (Schade et al., 2019).", "Another published value of the optical gap is 2.25 eV, an indirect gap, at an unstated temperature, from a Tauc plot of absorbance, on a film, taken here to be of the form with space group Fm-3m (Li et al., arXiv:2007.00388, 2020).", "A measured optical gap includes the effect of vibrations, which usually narrow it, by as much as 1 eV in the widest gaps. The exciton's binding lowers it too, and only some calculations include that. It can lie above a calculated one where the gap is indirect or forbidden, or where it is read from a Tauc plot, which depends on the kind of transition that is assumed."], "ground_state": {"method": "r²SCAN+rVV10", "program": "dft", "energy_above_hull_meV_per_atom": 0, "magnetic_order": "none"}, "notes_on_the_results": {"notes": ["Every transition is moved up by 0.52 eV, which makes the least direct gap 3.20 eV, as in HSE06. The band gap in HSE06 is 2.07 eV, and without phonons nothing is absorbed between the two.", "The transition across r²SCAN+rVV10's least direct gap, at a point near k = (0.73, 0.52, 0.26), is allowed: its Kane energy 2|p|²/m is 2.37 eV, as a mean over polarisations.", "Up to 10 eV, the mean ε₂, smoothed, has peaks of 4.7 at 3.4 eV, 8.6 at 4.1 eV and 4.1 at 8.6 eV.", "The index rises by 0.1792 from 656 to 486 nm, for an Abbe number of 7.4, which doesn't count, since with phonons the crystal would absorb some of that light across its indirect gap.", "Sunlight (AM1.5G) offers 13.1 mA/cm² above the band gap of 2.07 eV, of which a film 500 nm thick on a mirror, with no reflection at its front, absorbs 1.1 by direct transitions. With only the radiative loss of a perfect absorber with that gap, a film's efficiency would be 1.7%. With so indirect a gap a real film also absorbs with a phonon's help, as silicon does, and could be far more efficient.", "Spin–orbit coupling, which is left out, narrows the least direct gap by 0.83 eV, and may move the onsets by as much. A solar cell's efficiency could be far from this one."]}, "run_times": {"this_property": ["HSE06 single point with band energies (10 atoms, 3×3×3 k-mesh, bands at 4 k-points): 19 s on 16 vCPUs (AMD EPYC).", "r²SCAN+rVV10 single point with independent-particle optics, 2 runs (10 atoms, 4×4×4 k-mesh): 23 s (1 k-point for the optics, 25 empty bands) and 3.7 min (61 empty bands) on 4 vCPUs.", "Together these used 22 vCPU-minutes."]}}